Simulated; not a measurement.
{"formula": "CoNi14Al", "space_group": "Amm2", "property": "magnetocrystalline anisotropy and orbital moments", "method": {"name": "r²SCAN with spin–orbit coupling, in the projected form, by second variation, summed by tetrahedra, without the spins' canting", "program": "dft", "known_error": "On 20 ferromagnetic metals in our tests, given their measured structures and orders, it had the measured easy direction for 16 and the anisotropy constant within a factor of two for 10, but another order can reverse its sign. r²SCAN has no unique form for spins that can tilt. On 60 random magnets with small cells, in the DFT code but with smearing, older PAW data and coarser k-meshes, the spin–orbit part in its multicollinear form, which we trust less, differed from the projected form's by a median of 21%, and had the other sign for 6."}, "notes": ["The anisotropy is for 0 K, and includes the dipolar energy. We haven't tested the orbital moments against measurements.", "An element's sites are numbered as they come in the structure.", "The remaining notes are on the crystal's structure and ground state.", "r²SCAN puts the magnetic metals Cr, Fe and Co too low in energy beside many of their compounds, so one that has been made can seem unstable, most of all where that element is among its competing phases.", "r²SCAN can give a metal moments that are too large, or that the real one lacks, and can choose the wrong order."], "caution": "Some of these results are doubtful; see the notes after them.", "values": {"anisotropy_constant_MJ_per_m3": 0.05, "anisotropy_energy_meV_per_magnetic_atom": 0.0035, "easy_axis": "c", "hard_axis": "a", "direction_is_clear_of_the_k_point_error": false, "spin_magnetisation_T": 0.74, "orbital_moments_μB": {"spins along c": {"Co": 0.072, "Ni1": 0.059, "Ni2": 0.052, "Ni3": 0.055, "Ni4": 0.045, "Ni5": 0.037, "Ni6": 0.048, "Ni7": 0.043}, "spins along b": {"Co": 0.082, "Ni1": 0.057, "Ni2": 0.054, "Ni3": 0.057, "Ni4": 0.046, "Ni5": 0.032, "Ni6": 0.046, "Ni7": 0.043}}}, "structure": {"cell": {"a": 8.076, "b": 4.939, "c": 8.551}, "sites": [["Co", "2a", 0, 0, 0], ["Ni", "2b", 0.5, 0, 0.1692], ["Ni", "2b", 0.5, 0, 0.6699], ["Ni", "4c", 0.2491, 0, 0.837], ["Ni", "4c", 0.2512, 0, 0.3364], ["Ni", "4d", 0, 0.2492, 0.7514], ["Ni", "4e", 0.5, 0.2503, 0.4186], ["Ni", "8f", 0.25, 0.2489, 0.0863], ["Al", "2a", 0, 0, 0.5014]], "relaxed_in": "r²SCAN", "starting_structure": "a calculated one from the Alexandria database"}, "ground_state": {"method": "r²SCAN", "program": "dft", "energy_above_hull_meV_per_atom": 45, "magnetic_order": "ferromagnetic"}, "notes_on_the_results": {"notes": ["Spin–orbit coupling is added to the collinear state by second variation. In r²SCAN the spin moments within atomic spheres are Co 1.80, Ni1 0.81, Ni2 0.74, Ni3 0.79, Ni4 0.68, Ni5 0.58, Ni6 0.80, Ni7 0.70, Al −0.05 μB. The magnetic atoms are taken to be those of Co, Ni1, Ni2, Ni3, Ni4, Ni5, Ni6 and Ni7.", "The easiest direction comes out as c. Spins along b cost 0.0035 meV per magnetic atom more, and along a, the hardest, 0.0064. The barrier between the first two is K = 0.050 MJ/m³, to within about 0.042 from the k-points and how they are summed. K is too near its error, so which direction is easier isn't settled.", "In meV per magnetic atom, the energy along b less that along c is made of +0.0000 from spin–orbit coupling in second variation with smearing, +0.0025 from removing the smearing and +0.0010 from the dipolar fields between the atoms (without a sample's shape). Half the change in each element's spin–orbit energy is Co −0.0020, Ni +0.0023, Al +0.0000. That splits what two elements cause together equally between them, and would add up to the first part if second order were exact. The shares leave out what removing the smearing adds, so they are at best a rough guide to which element causes the anisotropy.", "Orbital moments are means over a site's atoms, projected on orthogonalised (Löwdin) atomic orbitals, in second variation, and positive where parallel to the atom's spin.", "The anisotropy field 2|K|/M would be 0.169 T and the hardness 0.34, but no field, magnetic hardness or energy product is given as a value, since K's sign isn't settled.", "The elements' parts nearly cancel, so second variation may be far off a self-consistent result.", "The dipolar part is summed over the spin density of the run without spin–orbit coupling. It leaves out each atom's field on itself, taking an atom to be all the points that lie nearest to it.", "In its projected form, r²SCAN sees the spin density only along the direction that is being tested, so a tilt of the spins away from that direction has no exchange field. Symmetry lets the spins cant when they lie along some of these directions. The projected form leaves out the energy of that canting, which can exceed the whole anisotropy, and reverse its sign.", "The finest k-mesh has 6,912 points. The directions' energies are summed on it by tetrahedra, which have no smearing but converge more slowly with the k-mesh. The density, the spin and orbital moments and the elements' shares have a Gaussian smearing of 0.1 eV. The PAW data and the cutoff, of 561 eV, are the defaults of the DFT code."]}, "run_times": {"this_property": ["r²SCAN single point (16 atoms, 256 k-points, spin-polarised): 51 s on 8 vCPUs (Intel Xeon).", "NumPy and SciPy, dipolar sum over the spin density: 5 s on 8 vCPUs (Intel Xeon).", "r²SCAN single point with force-theorem magnetic anisotropy, continued from the converged state, 2 runs (16 atoms, 256 k-points, spin-polarised): 10 min (2,048-point k-mesh for the non-self-consistent bands) and 40 min (6,912-point k-mesh for the non-self-consistent bands) on 8 vCPUs (Intel Xeon).", "Together these used 6.7 vCPU-hours."]}}